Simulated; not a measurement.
{"formula": "La2RhAu3Ga4", "space_group": "P-4m2", "property": "optical response and colour of a metal", "method": {"name": "r²SCAN", "program": "dft", "known_error": "In our tests on 21 metals, its reflectance near 633 nm missed the measured one by 4 percentage points in the median, but by 19 to 28 in copper, TiN and AuAl₂, and in an earlier test by 38 in VN."}, "notes": ["The spectrum is that of independent particles, without local fields or spin–orbit coupling. The free electrons' damping isn't calculated, but taken as 0.1 eV. The transitions between bands are smeared by 0.1 eV, and their lifetimes, which would smooth peaks and dips, are left out.", "A reflectance is a flat surface's at normal incidence, and the colour is that of its mirror reflection in daylight. They and ε are means over polarisations. The film is free-standing and has that mean ε, and the sunlight is AM1.5G. The sphere is far smaller than the wavelength, and a value for a range is a mean over photon energy.", "r²SCAN puts the filled d bands of Au too high, so any transitions from them begin too low, in a true metal by some tenths of an eV. r²SCAN misplaces the f levels of La, so the transitions from or to them are unreliable.", "The lowest plasmon is taken as the first energy at which ε₁ rises through zero with an ε₂ under 2, or under 5 if that zero is sharp. The strongest peak of energy loss can lie far higher. Over 8 eV ε₁ often grazes zero, so the plasmon can be many eV wide, and another zero could have counted. Its energy hasn't been tested against measurement."], "structure": {"cell": {"a": 4.392, "c": 10.518}, "sites": [["La", "2g", 0, 0.5, 0.2494], ["Rh", "1a", 0, 0, 0], ["Au", "1b", 0.5, 0.5, 0], ["Au", "2g", 0, 0.5, 0.6346], ["Ga", "1c", 0.5, 0.5, 0.5], ["Ga", "1d", 0, 0, 0.5], ["Ga", "2g", 0, 0.5, 0.8777]], "relaxed_in": "r²SCAN", "starting_structure": "a calculated one from the Alexandria database"}, "values": {"unscreened_plasma_energy_of_free_electrons_eV": 4.09, "least_unscreened_plasma_energy_over_polarisations_eV": 1.97, "polarisation_of_plasmon_and_onset": "across c", "lowest_plasmon_eV": 12.55, "interband_onset_eV": null, "reflectance_percent": {"450 nm": 50, "550 nm": 56, "633 nm": 56, "650 nm": 57}, "permittivity_at_633_nm": {"ε1": -3.7, "ε2": 18}, "interband_ε2": {"0.5 eV": 93, "0.75 eV": 53, "1 eV": 36, "1.25 eV": 25, "1.5 eV": 19, "2 eV": 18, "3 eV": 9.2, "5 eV": 7.0}, "plasmonic_quality_−ε1/ε2_at_633_nm": 0.21, "colour_CIELAB": {"L*": 79, "a*": -1, "b*": 6, "C*": 6}, "sunlight_absorbed_by_an_opaque_piece_percent": 38, "daylight_through_a_10_nm_film_percent": 29, "width_of_hyperbolic_range_eV": 0.0, "absorption_of_a_small_sphere_in_water_um2_per_um3": {"400 to 700 nm": 22, "700 to 1350 nm": 5.7}, "mean_interband_ε2_from_800_to_2500_nm": 42}, "ground_state": {"method": "r²SCAN", "program": "dft", "energy_above_hull_meV_per_atom": 27, "magnetic_order": "none"}, "notes_on_the_results": {"notes": ["The free electrons' plasma energy is 4.09 eV (4.8 across c and 2.0 along c). The plasmon is given for light polarised across c, where the crystal conducts best. That polarisation's ε₁ first rises through zero at 3.91 eV, but with an ε₂ of 7.7 that is too damped to count as a plasmon. The lowest zero that is sharp, or has little loss, is the plasmon at 12.55 eV.", "For light polarised across c, the ε₂ of the transitions between bands is already over 1 at 0.3 eV, the lowest energy that is looked at, so no onset is given. A clear window, in which it stays under 1 just above the plasmon, is looked for only where the plasmon lies under 5 eV.", "At 633 nm, depending on the polarisation, it reflects 58% across c and 53% along c, a contrast of 5 points.", "The absorption of a small sphere of it in water has no strong, clear peak between 0.5 and 5 eV, but rises to 70 μm² per μm³ by 5 eV. The sphere's plasmon needs ε₁ near −3.5 and a small ε₂.", "From 2.29 eV to 3.90 eV, ε₁ is negative for one polarisation and positive for another, and that is the widest of several such stretches. But to count as hyperbolic it has to be larger in size than ε₂ in both, and no such range is 0.05 eV wide. Within that stretch it comes nearest at 2.52 eV, where ε is −6.0 + 11i across c and 1.4 + 11i along c."]}, "run_times": {"this_property": ["r²SCAN single point with independent-particle optics (10 atoms, 294 k-points, 147-point k-mesh for the optics, 166 bands, k·p interpolation between the k-points): 1.8 min on 4 vCPUs (AMD EPYC)."]}}